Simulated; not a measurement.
{"formula": "Ca2Fe2O7", "space_group": "Fd-3m", "property": "plasma frequency and Fermi velocity", "method": {"name": "r²SCAN+U (U = 2.5 eV on Fe)", "program": "The DFT code and BoltzTraP2 26.3.1", "known_error": "In our tests on 28 metals, its plasma frequencies missed the measured ones by 13% in the median and were mostly too high, most of all in the magnets Fe and FeSn, at 1.7 and 2.6 times the measured."}, "notes": ["BoltzTraP2 interpolated the bands from 84 irreducible k-points. The sums over the Fermi surface are at 300 K, without spin–orbit coupling. The plasma frequency is Drude's, unscreened. All electrons are taken to have one mean free path λ, which isn't calculated. Correlations that make electrons heavier are left out.", "These figures depend on the U, and this method can leave a real Mott insulator metallic.", "These are the figures of the magnetic order that is given, and can change much with that order.", "The remaining notes are on the crystal's structure and ground state.", "r²SCAN+U can choose the wrong magnetic order, or give one to a crystal that really has none."], "caution": "Some of these results are doubtful; see the notes after them.", "values": {"plasma_frequency_eV": 0.67, "rms_fermi_velocity_1e5_m_per_s": 1.29, "resistivity_times_mean_free_path_1e-16_ohm_m2": 163, "spin_polarisation_of_current_percent": 100}, "structure": {"origin_choice": 2, "cell": {"a": 9.927}, "sites": [["Ca", "16c", 0, 0, 0], ["Fe", "16d", 0.5, 0.5, 0.5], ["O", "8a", 0.125, 0.125, 0.125], ["O", "48f", 0.4306, 0.125, 0.125]], "relaxed_in": "r²SCAN+U (U = 2.5 eV on Fe)", "starting_structure": "a guess, made by putting other elements into another crystal's structure, and relaxing or resizing it with learned potentials"}, "ground_state": {"method": "r²SCAN+U", "program": "dft", "energy_above_hull_meV_per_atom": 145, "magnetic_order": "ferromagnetic"}, "notes_on_the_results": {"notes": ["The mean plasma frequency is 0.67 eV for the majority spin and 0.00 eV for the minority spin, which add in squares. In these sums the two spins have 0.11 and 0.00 states per eV and atom. With one relaxation time, the current's spin polarisation is 100%, in favour of the majority spin.", "In this method it has few carriers, whose number rests on a slight overlap of the bands, so these figures are only rough.", "The remaining notes are on the crystal's structure and ground state.", "Another structure of this formula, one built by analogy with a form of Ca₂Os₂O₇, in space group Imma, lies 10 meV per atom below the crystal.", "The crystal comes out as a metal with its U, which suits insulators: a U favours moments, and an order of charges or orbitals that would open a gap can be missed."]}, "run_times": {"this_property": ["r²SCAN+U single point with band energies, 5 runs (22 atoms, 8×8×8 k-mesh, spin-polarised): from 14 s (bands at 20 k-points) to 48 s (bands at 320 k-points) on 16 vCPUs (AMD EPYC), summing to 2.6 min.", "BoltzTraP2, band interpolation and Boltzmann transport, 3 runs (22 atoms, 11 bands): from 4 s (20 irreducible k-points) to 5 s (84 irreducible k-points) on 4 vCPUs (AMD EPYC), summing to 14 s.", "Together these used 42 vCPU-minutes."]}}